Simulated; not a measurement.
{"formula": "LaRh2As", "space_group": "Cmcm", "property": "electric field gradients and quadrupole couplings", "method": {"name": "r²SCAN", "program": "dft", "known_error": "In our tests on 74 crystals, 83 quadrupole couplings of various elements lay typically 10% from the measured ones, and within 25% four times in five, though small ones can be far off."}, "notes": ["The gradients are for atoms at rest. Vzz is the tensor's principal value of largest size. A coupling is the size of eQVzz/h, for the isotope's tabulated quadrupole moment Q (Stone, IAEA, INDC(NDS)-0833, 2021). A site's number counts its element's sites in the structure's order."], "caution": "Some of these results are doubtful; see the notes after them.", "values": {"sites": {"La": {"Vzz_1e21_V_per_m2": -5.05, "asymmetry": 0.5, "isotope": "139La", "quadrupole_coupling_size_MHz": 25.2, "highest_NQR_line_MHz": 5.25}, "Rh1": {"Vzz_1e21_V_per_m2": -9.91, "asymmetry": 0.74}, "Rh2": {"Vzz_1e21_V_per_m2": -1.78, "asymmetry": 0.31}, "As": {"Vzz_1e21_V_per_m2": -5.64, "asymmetry": 0.0, "Vzz_axis": "along b (towards a neighbouring Rh)", "isotope": "75As", "quadrupole_coupling_size_MHz": 42.4, "highest_NQR_line_MHz": 21.2}}}, "structure": {"cell": {"a": 4.093, "b": 18.715, "c": 4.057}, "sites": [["La", "4c", 0, 0.0978, 0.25], ["Rh", "4c", 0, 0.4547, 0.25], ["Rh", "4c", 0, 0.7507, 0.25], ["As", "4c", 0, 0.325, 0.25]], "relaxed_in": "r²SCAN", "starting_structure": "a guess, made by putting other elements into another crystal's structure, and relaxing or resizing it with learned potentials"}, "ground_state": {"method": "r²SCAN", "program": "dft", "energy_above_hull_meV_per_atom": 0, "magnetic_order": "none"}, "notes_on_the_results": {"notes": ["By Löwdin's projections, As's p orbital along the axis of Vzz holds 1.20 electrons, and the two across it 1.16 each on average. These counts move charge from anions to cations, so they compare only between sites with like neighbours, and to about 0.03 electron. In our tests an imbalance of under 0.2 electron followed the gradient poorly.", "At La, Rh1 and Rh2, a coarser mesh of k-points may change the gradient by up to a quarter, or by 0.04 × 10²¹ V/m² where it is small."]}, "run_times": {"this_property": ["r²SCAN single point with electric field gradients, 2 runs (8 atoms): 17 s (1,404 k-points) and 30 s (2,500 k-points) on 16 vCPUs (AMD EPYC).", "r²SCAN single point (8 atoms, 540 k-points): 43 s on 4 vCPUs (AMD EPYC).", "Together these used 15 vCPU-minutes."]}}